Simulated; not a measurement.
{"formula": "Pd3S", "space_group": "Cmcm", "property": "phonon spectrum", "method": {"name": "harmonic phonons by finite displacements in r²SCAN", "program": "The DFT code for the forces and phonopy 4.13 for the interpolation, with our own scripts for the force constants and sums", "known_error": "In our tests on crystals that r²SCAN makes metals without moments, the entropy at 298 K was typically 2% from the measured one and at worst 13% too low (13 crystals), the highest optical frequency at Γ, without any longitudinal shift, typically 4% and at worst 14% (14), and the zone's boundary wasn't tested."}, "notes": ["The force constants are from frozen waves at 6 distinct wavevectors, on a superlattice that is at least 9 Å across. The softest waves were calculated again with more k-points.", "The electrons are smeared by 0.15 eV, which weakens any anomaly that comes from the Fermi surface.", "On a superlattice under 10 Å across the displacements may be off by 5% or more, since it has few of the long waves on which they rest.", "The sums over the modes are given whether or not the crystal survives to each temperature, and leave out anharmonicity, thermal expansion and the electrons' part.", "The k-points can move a metal's low modes far: in our tests a denser mesh raised one by half in one metal, and made a large imaginary one real in another.", "An instability that the Fermi surface causes between the calculated wavevectors could be missed, as could a weak one to a uniform strain.", "The Debye temperature is that of a Debye spectrum with the same mean frequency, and can lie far from the usual one, which rests on the sound waves.", "The dispersion's lines are in the reciprocal axes of the conventional cell, and run from Γ up to the wave that doubles the primitive cell. A point with * is interpolated, which is least sure for the lowest branches, and can make a real mode imaginary. On a superlattice under 10 Å across, a low mode with * can be off by half or more, as one was in our test of HfVGe.", "Wavevectors q are in the reciprocal axes of the conventional cell."], "structure": {"cell": {"a": 7.357, "b": 5.352, "c": 6.411}, "sites": [["Pd", "4a", 0, 0, 0], ["Pd", "8g", 0.1942, 0.3452, 0.25], ["S", "4c", 0, 0.6919, 0.25]], "relaxed_in": "r²SCAN", "starting_structure": "a calculated one from the Materials Project"}, "values": {"has_imaginary_modes": false, "highest_frequency_cm-1": 377, "optical_frequencies_at_gamma_cm-1": [67, 74, 75, 80, 89, 122, 131, 133, 140, 152, 154, 157, 178, 180, 192, 280, 287, 291, 298, 336, 360], "frequencies_at_zone_boundary_cm-1": {"q = (1, 0, 0)": [21, 51, 77, 82, 84, 90, 93, 107, 111, 121, 130, 142, 149, 152, 162, 177, 182, 208, 285, 303, 310, 325, 361, 377], "q = (1/2, 1/2, 0)": [32, 62, 75, 81, 83, 101, 103, 115, 115, 128, 129, 132, 142, 145, 152, 160, 179, 198, 276, 283, 288, 315, 360, 374], "q = (0, 0, 1/2)": [49, 49, 55, 55, 72, 72, 73, 73, 133, 133, 139, 139, 147, 147, 167, 167, 182, 182, 285, 285, 301, 301, 352, 352], "q = (1/2, 1/2, 1/2)": [52, 52, 73, 73, 93, 93, 104, 104, 113, 113, 131, 131, 145, 145, 166, 166, 177, 177, 284, 284, 300, 300, 369, 369], "q = (1, 0, 1/2)": [54, 54, 68, 68, 89, 89, 107, 107, 124, 124, 125, 125, 153, 153, 179, 179, 188, 188, 296, 296, 320, 320, 370, 370]}, "dispersion_cm-1": {"(ζ, 0, 0)": {"ζ = 0": [0, 0, 0, 67, 74, 75, 80, 89, 122, 131, 133, 140, 152, 154, 157, 178, 180, 192, 280, 287, 291, 298, 336, 360], "ζ = 1/4*": [23, 24, 54, 64, 72, 75, 88, 90, 122, 136, 139, 139, 150, 150, 152, 168, 191, 192, 284, 290, 291, 299, 340, 362], "ζ = 1/2*": [47, 49, 54, 60, 76, 86, 96, 110, 118, 132, 136, 141, 144, 146, 156, 170, 188, 199, 288, 295, 300, 304, 348, 369], "ζ = 3/4*": [34, 52, 70, 72, 77, 84, 108, 113, 116, 118, 134, 136, 143, 150, 165, 179, 179, 205, 286, 302, 306, 319, 357, 374], "ζ = 1": [21, 51, 77, 82, 84, 90, 93, 107, 111, 121, 130, 142, 149, 152, 162, 177, 182, 208, 285, 303, 310, 325, 361, 377]}, "(0, ζ, 0)": {"ζ = 0": [0, 0, 0, 67, 74, 75, 80, 89, 122, 131, 133, 140, 152, 154, 157, 178, 180, 192, 280, 287, 291, 298, 336, 360], "ζ = 1/4*": [31, 39, 63, 73, 76, 79, 89, 90, 124, 124, 131, 133, 150, 154, 165, 173, 183, 183, 280, 281, 284, 309, 343, 364], "ζ = 1/2*": [51, 53, 66, 75, 85, 105, 111, 115, 116, 125, 126, 138, 139, 147, 149, 164, 180, 201, 276, 284, 289, 315, 357, 370], "ζ = 3/4*": [32, 53, 75, 89, 93, 99, 101, 103, 103, 123, 131, 144, 148, 153, 153, 166, 181, 209, 279, 299, 311, 312, 362, 375], "ζ = 1": [21, 51, 77, 82, 84, 90, 93, 107, 111, 121, 130, 142, 149, 152, 162, 177, 182, 208, 285, 303, 310, 325, 361, 377]}, "(0, 0, ζ)": {"ζ = 0": [0, 0, 0, 67, 74, 75, 80, 89, 122, 131, 133, 140, 152, 154, 157, 178, 180, 192, 280, 287, 291, 298, 336, 360], "ζ = 1/8*": [13, 13, 22, 67, 71, 75, 81, 86, 124, 133, 134, 140, 151, 153, 159, 178, 178, 191, 280, 287, 292, 299, 337, 359], "ζ = 1/4*": [26, 27, 42, 66, 69, 75, 79, 81, 126, 135, 136, 139, 149, 151, 161, 174, 179, 189, 282, 287, 295, 300, 341, 358], "ζ = 3/8*": [38, 42, 58, 60, 68, 70, 74, 80, 129, 137, 138, 138, 147, 148, 164, 170, 180, 186, 283, 286, 299, 301, 347, 356], "ζ = 1/2": [49, 49, 55, 55, 72, 72, 73, 73, 133, 133, 139, 139, 147, 147, 167, 167, 182, 182, 285, 285, 301, 301, 352, 352]}}, "density_of_states": {"bin_width_cm-1": 20, "percent_of_modes": [0, 2, 6, 11, 7, 11, 12, 11, 8, 6, 1, 0, 0, 1, 10, 6, 0, 2, 6]}, "mean_frequency_cm-1": 168, "mean_frequency_by_element_cm-1": {"Pd": 126, "S": 291}, "debye_temperature_of_the_mean_frequency_K": 321, "widest_gap_cm-1": 67, "branch_groups": [{"branches": 18, "range_cm-1": [0, 209], "kinetic_energy_percent": {"Pd": 95}}, {"branches": 4, "range_cm-1": [276, 325], "kinetic_energy_percent": {"S": 83, "Pd": 17}}, {"branches": 2, "range_cm-1": [336, 377], "kinetic_energy_percent": {"S": 91}}], "zero_point_energy_meV_per_atom": 31.2, "vibrational_free_energy_meV_per_atom": {"50 K": 30, "100 K": 26, "200 K": 5, "298 K": -27, "600 K": -167, "1000 K": -411}, "vibrational_entropy_J_per_K_mol_atoms": {"50 K": 4.6, "100 K": 13.1, "200 K": 26.4, "298 K": 35.4, "600 K": 52.2, "1000 K": 64.8}, "isochoric_heat_capacity_J_per_K_mol_atoms": {"50 K": 8.5, "100 K": 16.0, "200 K": 21.6, "298 K": 23.3, "600 K": 24.5, "1000 K": 24.8}, "isochoric_specific_heat_at_298_K_J_per_g_K": 0.265, "mean_on_site_force_constant_N_per_m": {"Pd": 122, "S": 171}, "rms_displacement_along_one_axis_at_298_K_Å": {"Pd": 0.095, "S": 0.082}, "rms_displacement_along_one_axis_at_0_K_Å": {"Pd": 0.04, "S": 0.047}, "rms_displacement_by_axis_at_298_K_Å": {"Pd": {"a": 0.083, "b": 0.081, "c": 0.118}, "S": {"a": 0.08, "b": 0.074, "c": 0.09}}}, "ground_state": {"method": "r²SCAN", "program": "dft", "energy_above_hull_meV_per_atom": 0, "magnetic_order": "none"}, "notes_on_the_results": {"notes": ["The zone's boundary is listed only where a wave doubles the cell. The softest mode there has 100% of its kinetic energy on Pd. Pd moves furthest."]}, "run_times": {"this_property": ["r²SCAN single point (8 atoms, 768 k-points): 24 s on 4 vCPUs (AMD EPYC).", "r²SCAN single point, 44 runs: from 21 s (8 atoms, 768 k-points) to 2.1 min (16 atoms, 384 k-points) on 16 vCPUs, summing to 51 min.", "phonopy, phonon spectrum and thermal properties from given force constants (8 atoms): 2 s on 4 vCPUs (AMD EPYC).", "phonopy, phonon density of states from given force constants (8 atoms): 2 s on 4 vCPUs (AMD EPYC).", "phonopy, phonon dispersion from given force constants (8 atoms): 1 s on 4 vCPUs (AMD EPYC).", "Together these used 14 vCPU-hours."]}}